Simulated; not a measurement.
{"formula": "BaZn2As2", "space_group": "Pnma", "property": "point defect", "of": {"defect": "Ba vacancy"}, "method": {"name": "r²SCAN supercell at one k-point, searched from several starting structures in PBEsol, corrected for its size, and set against HSE06's band edges", "program": "VASP 6.6.1, with our DFT code for the band edges and the permittivity, and pydefect 0.10.1 for the correction", "known_error": "This sort of defect wasn't checked systematically, but donors' levels deeper than 0.1 eV were 0.4 eV from measured ones on average, and anion vacancies' 0.6 eV; formation energies were 0.5 eV off for Schottky and Frenkel pairs, nearly all in halides, and a like calculation of neutral oxygen vacancies was 0.8 eV off."}, "notes": ["Charges from +2 to −2 were calculated, in a supercell of 60 atoms whose images lie 10.0 Å apart. There, at one mean-value k-point, away from Γ, VASP relaxed 20 defect structures with PBEsol, and then, with r²SCAN, the best at each charge that the defect held. A relaxation stops, often at its first step in the second functional, once it is predicted to gain under 4 meV more in the first or 8 meV in the second, and that gain is counted. One that runs out of steps may have up to 50 meV left. The size correction (after Kumagai and Oba) uses a static permittivity of 19 to 24 by axis, from our DFT code's perturbation theory with r²SCAN. That functional gives this crystal a direct gap of only 0.54 eV, so the permittivity is a rough one, from a coarse k-mesh that avoids the points of high symmetry.", "At a charge of 0 or above, the vacancy's holes can bond the anions around it in many ways. So further starting structures brought those anions together, or moved one towards the empty site. The most promising new structures, if any, were also relaxed in r²SCAN, and count where it finds them clearly lower. A still lower one isn't ruled out."], "caution": "The crystal's structure or ground state is in some doubt; see the notes after the results.", "structure": {"cell": {"a": 10.032, "b": 4.246, "c": 10.874}, "sites": [["Ba", "4c", 0.247, 0.25, 0.3262], ["Zn", "4c", 0.048, 0.25, 0.6172], ["Zn", "4c", 0.099, 0.25, 0.0505], ["As", "4c", 0.3504, 0.25, 0.0399], ["As", "4c", 0.4788, 0.25, 0.6595]], "relaxed_in": "r²SCAN", "starting_structure": "a measured one from the Crystallography Open Database"}, "values": {"host_band_gap_eV": 0.78, "stable_charges": [0, -1, -2], "transition_levels": [{"charges": "0/-1", "above_valence_band_eV": 0.01, "below_conduction_band_eV": 0.77, "kind": "shallow acceptor"}, {"charges": "-1/-2", "above_valence_band_eV": 0.04, "below_conduction_band_eV": 0.74, "kind": "shallow acceptor"}], "formation_energy_with_fermi_level_at_valence_band_top_eV": {"0": 0.73, "-1": 0.74, "-2": 0.78}, "formation_energy_with_fermi_level_in_mid_gap_eV": 0.0, "growth_for_these_energies": {"favours_the_defect": "most", "chemical_potentials_from_elements_at_0_K_eV": {"Ba": -3.31}, "in_equilibrium_with": ["solid Zn₃As₂ from the Materials Project", "solid ZnAs₂ from the Materials Project"]}, "opposite_growth": {"chemical_potentials_from_elements_at_0_K_eV": {"Ba": -1.73}, "in_equilibrium_with": ["solid BaZn₁₃ from the Materials Project", "solid Ba₂ZnAs₂ from the Materials Project"], "adds_to_formation_energy_eV": 1.58}}, "ground_state": {"method": "r²SCAN", "program": "our DFT code", "energy_above_hull_meV_per_atom": 0, "magnetic_order": "none"}, "notes_on_the_results": {"notes": ["Aligned by the mean electrostatic potential, HSE06's valence-band top lies 0.17 eV below r²SCAN's, and its conduction-band bottom 0.10 eV above r²SCAN's, whose gap is 0.51 eV with the supercell's settings. Unless it is said below, a deep level stays put while those edges move, so its depth changes by that edge's shift.", "The level (0/−1) is shallow: no deeper state of its hole was found by a search that began in PBEsol, and a hydrogen-like model with a calculated band mass of 0.32 free-electron masses binds it by under 0.01 eV. The level (−1/−2) is shallow: no deeper state of its hole was found by a search that began in PBEsol, and a hydrogen-like model with a calculated band mass of 0.32 free-electron masses binds it by roughly 0.037 eV.", "At a charge of −2, its 7 nearest As (at first 3.28 to 3.60 Å away) move by under 0.05 Å on average, and its 9 nearest Zn (at first 3.35 to 3.78 Å away) move by up to 0.3 Å inwards.", "With the Fermi level less than 0.39 eV below the conduction-band bottom its energy is below zero, so it would form until it had pushed the Fermi level back.", "The remaining notes are on the crystal's structure and ground state.", "Learned potentials relaxed some other structures of this formula and put them higher, and DFT didn't calculate them, so one may still be lower.", "At its size, the gap in r²SCAN is typically 20 to 40% too narrow, by our tests, and can be under half the real one."]}, "run_times": {"this_property": ["Our DFT code, r²SCAN single point (20 atoms, 24 k-points): 17 s on 4 vCPUs (Intel Xeon 6975P-C).", "Our DFT code, HSE06 single point (20 atoms, 32 k-points): 1.8 min on 32 vCPUs (AMD EPYC).", "Our DFT code, r²SCAN single point with band energies (20 atoms, 63 k-points, bands at 4 k-points): 18 s on 4 vCPUs (AMD EPYC 9R45).", "Our DFT code, r²SCAN DFPT permittivity and Born charges with their ground state (20 atoms, 20 k-points): 46 s on one H100 GPU.", "Our DFT code, r²SCAN DFPT Γ-point phonons with their ground state (20 atoms, 20 k-points): 24 min on 16 vCPUs (AMD EPYC).", "pydefect, finite-size charge corrections, 8 runs: 2 to 3 s each on 4 vCPUs, summing to 22 s.", "Its runs, timed or not, include those on the perfect crystal, and any on an element, but not those behind its hull of competing phases."]}}